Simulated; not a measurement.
{"formula": "La3Ga5HfO14", "space_group": "P321", "property": "electronic permittivity and Born charges", "method": {"name": "HSE06 perturbation theory, with the ions held, on the structure from r²SCAN", "program": "dft", "known_error": "In our tests of HSE06 on 19 crystals without moments, the electronic permittivity was typically 2% from the measured one, and at worst 35% too low."}, "notes": ["The indices and the reflectance, at normal incidence, hold well below the gap and above the vibrations, and the polarisability is by Clausius and Mossotti's relation. A single permittivity is a mean over directions, and the single index and the reflectance follow from the mean electronic permittivity. The principal indices are listed lowest first, and the birefringence is their spread.", "Tensors have x along a and y in the plane of a and b, and a Born tensor is that of the atom at its site's listed position, with a row for each direction of the field. An element's sites are numbered in the structure's order.", "The structure's stability wasn't tested in HSE06.", "The values leave out spin–orbit coupling.", "The remaining notes are on the crystal's structure and ground state.", "The gap in r²SCAN is typically 20 to 30% too narrow, by our tests."], "structure": {"cell": {"a": 8.297, "c": 5.16}, "sites": [["La", "3e", 0.4264, 0, 0], ["Ga", "2d", "1/3", "2/3", 0.469], ["Ga", "3f", 0.7536, 0, 0.5], ["Hf", "1a", 0, 0, 0], ["O", "2d", "1/3", "2/3", 0.8185], ["O", "6g", 0.0829, 0.2281, 0.7568], ["O", "6g", 0.1469, 0.6879, 0.3034]], "relaxed_in": "r²SCAN", "starting_structure": "a calculated one from the Materials Project"}, "values": {"electronic_permittivity": 3.63, "refractive_index": 1.9, "principal_refractive_indices": [1.897, 1.897, 1.92], "birefringence": 0.023, "reflectance_below_the_gap": 0.097, "electronic_polarisability_Å3_per_formula_unit": 34.3, "electronic_permittivity_tensor": [[3.6, 0, 0], [0, 3.6, 0], [0, 0, 3.69]], "born_charges_e": [{"site": "La", "mean": 4.09, "tensor": [[4.48, 0, 0], [0, 4.07, -0.12], [0, -0.07, 3.71]]}, {"site": "Ga1", "mean": 2.66, "tensor": [[2.53, -0.1, 0], [0.1, 2.53, 0], [0, 0, 2.92]]}, {"site": "Ga2", "mean": 3.06, "tensor": [[3.11, 0, 0], [0, 2.74, 0.17], [0, -0.09, 3.33]]}, {"site": "Hf", "mean": 4.73, "tensor": [[4.51, 0, 0], [0, 4.51, 0], [0, 0, 5.17]]}, {"site": "O1", "mean": -2.18, "tensor": [[-2.13, 0.07, 0], [-0.07, -2.13, 0], [0, 0, -2.3]]}, {"site": "O2", "mean": -2.35, "tensor": [[-2.05, 0.26, 0.55], [0.27, -2.5, 0.4], [0.48, 0.34, -2.49]]}, {"site": "O3", "mean": -2.18, "tensor": [[-2.4, 0.16, 0.06], [0.09, -2.03, -0.36], [0.05, -0.35, -2.1]]}]}, "ground_state": {"method": "r²SCAN", "program": "dft", "energy_above_hull_meV_per_atom": 2, "magnetic_order": "none"}, "run_times": {"this_property": ["HSE06 single point (23 atoms, 9 k-points): 22 s on 16 vCPUs (Intel Xeon).", "HSE06 DFPT permittivity and Born charges with their ground state (23 atoms, 9 k-points, further k-points of its own for the field's response): 39 s on 16 vCPUs (AMD EPYC).", "Together these used 16 vCPU-minutes."]}}